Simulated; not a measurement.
{"formula": "RhAu3Zn4", "space_group": "P4/mmm", "property": "Mössbauer parameters", "of": {"nucleus": "197Au"}, "method": {"name": "r²SCAN", "program": "dft", "known_error": "Those of linear gold(I) were 11 to 38% too small, and those of square-planar gold(III) up to 1.9 mm/s off, most of all where the measured one is near zero."}, "notes": ["Spin–orbit coupling is left out, which can move the gradients at and beside Au. In our tests it moved some heavy elements' by next to nothing, and Bi's in Bi₂Se₃ by over half."], "values": {"sites": {"Au1": {"isomer_shift_mm_per_s": null, "quadrupole_splitting_mm_per_s": 0.58, "Vzz_1e21_V_per_m2": 5.44, "asymmetry": 0, "Vzz_axis": "along c"}, "Au2": {"isomer_shift_mm_per_s": null, "quadrupole_splitting_mm_per_s": -0.74, "Vzz_1e21_V_per_m2": -6.99, "asymmetry": 0, "Vzz_axis": "along c (towards a neighbouring Rh)"}}}, "structure": {"cell": {"a": 3.1, "c": 12.489}, "sites": [["Rh", "1a", 0, 0, 0], ["Au", "1b", 0, 0, 0.5], ["Au", "2g", 0, 0, 0.2405], ["Zn", "2h", 0.5, 0.5, 0.1107], ["Zn", "2h", 0.5, 0.5, 0.3705]], "relaxed_in": "r²SCAN", "starting_structure": "a calculated one from the Alexandria database"}, "ground_state": {"method": "r²SCAN", "program": "dft", "energy_above_hull_meV_per_atom": 23, "magnetic_order": "none"}, "notes_on_the_results": {"notes": ["The parameters are for atoms at rest. Velocities are for the γ ray of 77.3 keV. The splitting has the sign of eQVzz, for the ground level's tabulated quadrupole moment Q of +547 mb (Stone, IAEA, INDC(NDS)-0833, 2021). A site's number counts its element's sites in the structure's order.", "At Au1 the isomer shift comes out as +2.04 mm/s.", "At Au2 the isomer shift comes out as +1.83 mm/s.", "By Löwdin's projections in the DFT code, Au1's d orbitals hold 9.79 electrons, and dxy + dx²−y² − (dxz + dyz)/2 − dz² is 0.00, with z along the axis of Vzz; Au2's d orbitals hold 9.78 electrons, and dxy + dx²−y² − (dxz + dyz)/2 − dz² is 0.00, with z along the axis of Vzz. These counts move charge from anions to cations, so they compare only between sites with like neighbours, and to about 0.03 electron. A positive imbalance makes Vzz more positive, but uneven p orbitals, which aren't counted, often outweigh it.", "The isomer shift is against a source in Pt, from the density at the nucleus by a straight line that is fitted to the measured shifts of 12 sites. It misses those by nearly a fifth of their range, so the shift isn't given as a value."]}, "run_times": {"this_property": ["r²SCAN single point with electric field gradients (8 atoms, 3,380 k-points): 3.8 min on 4 vCPUs (Intel Xeon).", "r²SCAN single point with electric field gradients on a coarser k-mesh as a check (8 atoms, 1,536 k-points): 31 s on 4 vCPUs (Intel Xeon).", "r²SCAN single point (8 atoms, 726 k-points): 19 s on 4 vCPUs (AMD EPYC).", "Together these used 19 vCPU-minutes."]}}